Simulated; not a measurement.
{"formula": "Y2CO", "space_group": "R-3m", "property": "band gap", "method": {"name": "HSE06, without phonons or spin–orbit coupling, but for the values that name the coupling", "program": "dft", "known_error": "In our tests on 27 semiconductors to which it gave under 1 eV, HSE06 missed the measured gap by 0.2 eV on average."}, "notes": ["The change that spin–orbit coupling makes to the gap is from HSE06 made self-consistent with it.", "Coordinates of k are in the reciprocal axes of the conventional cell."], "caution": "The crystal's structure or ground state is in some doubt; see the notes after the results.", "structure": {"cell": {"a": 3.523, "c": 17.115}, "sites": [["Y", "6c", 0, 0, 0.2529], ["C", "3a", 0, 0, 0], ["O", "3b", 0, 0, 0.5]], "relaxed_in": "r²SCAN", "starting_structure": "a calculated one, made by putting other elements into a structure from the Materials Project or the Crystallography Open Database and relaxing it with the learned potential PET-OMat"}, "values": {"band_gap_eV": 0.37, "gap_type": "indirect", "valence_top_at": "Γ", "conduction_bottom_at": "zone-boundary point k = (0, 0.5, 1)", "least_direct_gap_eV": 0.61, "least_direct_gap_at": "zone-boundary point k = (0, 0.5, 1)", "band_gap_with_spin_orbit_eV": 0.36, "least_direct_gap_with_spin_orbit_eV": 0.61}, "ground_state": {"method": "r²SCAN", "program": "dft", "energy_above_hull_meV_per_atom": 8, "band_gap_eV": 0.0, "magnetic_order": "none"}, "notes_on_the_results": {"notes": ["The remaining notes are on the crystal's structure and ground state.", "The crystal lies 8 meV per atom above another structure of this formula, one from Alexandria in space group C2/c.", "The ground state's bands, in r²SCAN, touch or overlap only slightly, and that functional can close a real gap."]}, "run_times": {"this_property": ["HSE06 single point (4 atoms, 256 k-points): 8 s on 16 vCPUs (AMD EPYC).", "HSE06 single point with band energies (4 atoms, 256 k-points, bands at 5 k-points): 11 s on 16 vCPUs (AMD EPYC).", "r²SCAN+SOC single point with band energies (4 atoms, 500 k-points, with a search for the band edges over many further k-points): 6 s on 16 vCPUs (AMD EPYC).", "HSE06+SOC single point (4 atoms, 256 k-points): 33 s on 16 vCPUs (AMD EPYC).", "HSE06+SOC single point with band energies (4 atoms, 256 k-points, bands at 5 k-points): 67 s on 16 vCPUs (AMD EPYC).", "Together these used 33 vCPU-minutes."]}}